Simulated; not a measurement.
{"formula": "C8H3F2MnO5", "space_group": "P2_1/c", "property": "orbital make-up of the electronic states", "method": {"name": "r²SCAN+rVV10, with Löwdin's projections of the states", "program": "our DFT code", "known_error": "In our tests on 61 crystals, our DFT code and VASP agreed within 0.05 eV on a centre and 1 point on a share nine times in ten, but another choice of orbitals often changes a share by 10 to 60% of itself, and typically moves a centre by 0.1 eV, or by 0.3 for an early metal's d and 0.7 for a metal's p."}, "notes": ["Our DFT code projects the states on free atoms' orbitals, made orthogonal by Löwdin's method, and our own script averages over energy, so counts and shares are approximate.", "A shell's centre is the mean energy of the middle 80% of its filled states, over all its element's atoms, and its marks are the means around their 10% and 90% points. Its count includes its share of the bonds, so a formally empty shell has one too.", "Energies are from the valence-band top, and states are counted down to −12 eV. A shell may have gaps between its marks, so its centre is a mean and needn't be a level. Weight in a distant band can pull a mark far out, and the centre too.", "The shares of the highest filled and the lowest empty state are means over any states that are degenerate with them. Those within 0.3 eV can differ, since a flatter band nearby can outweigh that state.", "The rest of the states lies in shells that aren't named, such as most elements' outer s, or in no orbital, as between the atoms. Most metals' empty p shells aren't projected on, so their neighbours' counts and shares take in part of that weight.", "The remaining notes are on the crystal's structure and ground state.", "In a crystal of molecules, the gap in r²SCAN+rVV10 was typically 35 to 45% narrower than by G₀W₀ in our tests."], "caution": "Some of these results are doubtful; see the notes after them.", "values": {"filled_shells": {"Mn 3d": {"electrons_per_atom": 6.0, "centre_eV": -1.72, "lower_mark_eV": -6.0, "upper_mark_eV": -0.1}, "H 1s": {"electrons_per_atom": 0.7, "centre_eV": -5.52, "lower_mark_eV": -10.5, "upper_mark_eV": -1.5}, "C 2p": {"electrons_per_atom": 2.3, "centre_eV": -5.11, "lower_mark_eV": -8.4, "upper_mark_eV": -0.9}, "O 2p": {"electrons_per_atom": 4.4, "centre_eV": -6.03, "lower_mark_eV": -8.5, "upper_mark_eV": -3.5}, "F 2p": {"electrons_per_atom": 5.4, "centre_eV": -5.15, "lower_mark_eV": -8.6, "upper_mark_eV": -3.0}}, "shares_within_0.3_eV_of_the_valence_band_top_percent": {"Mn 3d": 45, "C 2p": 43, "O 2p": 10, "F 2p": 1, "the rest": 1}, "shares_within_0.3_eV_of_the_conduction_band_bottom_percent": {"C 2p": 64, "O 2p": 25, "Mn 3d": 2, "H 1s": 1, "the rest": 8}, "shares_of_the_highest_filled_state_percent": {"Mn 3d": 46, "C 2p": 41, "O 2p": 10, "F 2p": 1, "the rest": 1}, "shares_of_the_lowest_empty_state_percent": {"C 2p": 65, "O 2p": 27, "Mn 3d": 1, "the rest": 7}}, "structure": {"cell": {"a": 9.446, "b": 7.515, "c": 13.098, "beta": 89.76}, "sites": [["Mn", "4e", 0.2205, 0.1887, 0.1229], ["H", "4e", 0.3178, 0.6066, 0.3114], ["H", "4e", 0.3417, 0.5671, 0.0386], ["H", "4e", 0.3712, 0.6961, 0.1555], ["C", "4e", 0.0502, 0.2335, 0.1875], ["C", "4e", 0.1555, 0.1803, 0.5137], ["C", "4e", 0.1637, 0.5176, 0.5637], ["C", "4e", 0.2874, 0.0657, 0.2349], ["C", "4e", 0.2905, 0.0632, 0.6785], ["C", "4e", 0.2966, 0.0317, 0.7905], ["C", "4e", 0.3358, 0.572, 0.1212], ["C", "4e", 0.4012, 0.1855, 0.0714], ["O", "4e", 0.0556, 0.7349, 0.7745], ["O", "4e", 0.1151, 0.0951, 0.4482], ["O", "4e", 0.1288, 0.6459, 0.524], ["O", "4e", 0.33, 0.5193, 0.8], ["O", "4e", 0.4842, 0.6891, 0.4562], ["F", "4e", 0.1735, 0.0814, 0.8396], ["F", "4e", 0.401, 0.1354, 0.8349]], "relaxed_in": "r²SCAN+rVV10", "starting_structure": "a measured one from the Crystallography Open Database"}, "ground_state": {"method": "r²SCAN+rVV10", "program": "our DFT code", "energy_above_hull_meV_per_atom": 448, "magnetic_order": "none"}, "notes_on_the_results": {"notes": ["What a shell has below the lowest energy that is counted, as in the 2s bands of N, O and F, is left out, so its count can be short. That limit may run through a band here, so the marks and centres of H 1s may depend on it.", "The remaining notes are on the crystal's structure and ground state.", "Its volume ends 9% smaller than in the measured structure from which it began. The calculation leaves out thermal and zero-point expansion."]}, "run_times": {"this_property": ["Our DFT code, r²SCAN+rVV10 single point with density of states (76 atoms, 36 k-points, 240-point k-mesh for the density of states): 7.7 min on 16 vCPUs (Intel Xeon)."]}}